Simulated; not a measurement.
{"formula": "Rb2DyYTe4", "space_group": "P2/m", "property": "refractive index and optical absorption", "method": {"name": "r²SCAN+rVV10 by independent particles, moved to HSE06's gap, without excitons, local fields, phonons or spin–orbit coupling", "program": "our DFT code", "known_error": "We have no test with 4f electrons held in the core, and in our tests on 54 other crystals with direct gaps over 1.2 eV, it missed the refractive index measured below the gap by 3% on average."}, "notes": ["If p, d or f levels of Te form a band edge, spin–orbit coupling mixes them, which can brighten a weak or forbidden transition, though not one that parity forbids. The 4f electrons of Dy are held in the core, so every transition from or to them is missing, and the real crystal can absorb light below these onsets.", "The onsets share the error of HSE06's gap. In our tests on six semiconductors with 4f electrons in the core, HSE06's gap was narrower than the measured one, mostly an edge of absorption, by 0.35 eV on average and by up to 0.6.", "The remaining notes are on the crystal's structure and ground state.", "Dy is calculated as trivalent, with its 4f electrons held in the core, so their moment and levels are left out. Its PAW file is pslibrary's, regenerated with an added f projector that was set by agreement with VASP.", "The gap in r²SCAN+rVV10 is typically 20 to 30% too narrow, by our tests.", "With spin–orbit coupling a gap in r²SCAN+rVV10 is usually too narrow, so it needn't be nearer the real one than the gap without.", "The ground state's values with spin–orbit coupling are our DFT code's without it, plus the changes that VASP finds in r²SCAN, since our DFT code can't add it with our PAW files that hold 4f electrons in the core."], "caution": "Some of these results are doubtful; see the notes after them.", "values": {"refractive_index_at_long_wavelengths": 2.47, "electronic_permittivity": 6.08, "refractive_index_at_589_nm": 2.75, "refractive_index_at_589_nm_by_polarisation": {"perpendicular to the ab plane": 2.57, "along a": 2.84, "along b": 2.84}, "birefringence_at_long_wavelengths": 0.146, "birefringence_at_589_nm": 0.264, "abbe_number": null, "onset_of_direct_absorption_at_1_per_μm_eV": 2.89, "onset_above_band_gap_eV": 0.93, "onset_of_direct_absorption_at_10_per_μm_eV": 2.95, "direct_absorption_at_589_nm_per_μm": 0, "efficiency_of_an_ideal_solar_cell_0.5_μm_thick_by_direct_absorption_percent": 3.8}, "structure": {"cell": {"a": 7.763, "b": 4.482, "c": 8.822, "beta": 107.06}, "sites": [["Rb", "1a", 0, 0, 0], ["Rb", "1e", 0.5, 0.5, 0], ["Dy", "1f", 0, 0.5, 0.5], ["Y", "1g", 0.5, 0, 0.5], ["Te", "2m", 0.2333, 0, 0.7017], ["Te", "2n", 0.2654, 0.5, 0.298]], "relaxed_in": "r²SCAN+rVV10", "starting_structure": "a calculated one from the Alexandria database"}, "ground_state": {"method": "r²SCAN+rVV10", "program": "our DFT code", "energy_above_hull_meV_per_atom": 0, "magnetic_order_without_4f_moments": "none"}, "notes_on_the_results": {"notes": ["Every transition is moved up by 0.38 eV, which makes the least direct gap 1.97 eV, as in HSE06. That is also its band gap.", "The transition across r²SCAN+rVV10's least direct gap, at Γ, is forbidden or nearly so: its Kane energy 2|p|²/m is under 0.01 eV. The first transition at that point whose mean Kane energy is 1 eV or more lies 0.97 eV higher.", "Direct absorption that is under 1 per μm, but can still matter in a thick piece, begins at the least direct gap of 1.97 eV.", "The polarisations' onsets lie close together: their spread, from where one reaches 1 per μm to where all do, is 0.02 eV.", "Up to 9 eV, the mean ε₂, smoothed by 0.1 eV, has peaks of 11 at 3.2 eV, 8.8 at 5.3 eV and 8.3 at 6.4 eV.", "The mean index rises by 0.3454 from 656 to 486 nm, for an Abbe number of 5.1, which doesn't count, since the crystal absorbs at or near those wavelengths.", "Sunlight (AM1.5G) offers 15.3 mA/cm² above the band gap of 1.97 eV, of which a film 500 nm thick on a mirror, with no reflection at its front, absorbs 2.6. With only the radiative loss of a perfect absorber with that gap, a film's efficiency would be 3.8%.", "Spin–orbit coupling, which is left out, narrows the least direct gap by an estimated 0.30 eV, and may move the onsets by as much. A solar cell's efficiency could be far from this one.", "The remaining notes are on the crystal's structure and ground state.", "The ground state's band edges weren't searched for again with spin–orbit coupling, so its gap with that may be too wide."]}, "run_times": {"this_property": ["Our DFT code, HSE06 single point with band energies (8 atoms, 45 k-points, bands at 4 k-points): 2.8 min on 16 vCPUs (Intel Xeon).", "Our DFT code, r²SCAN+rVV10 single point with independent-particle optics (8 atoms, 60 k-points, 30-point k-mesh for the optics, 112 bands, k·p interpolation between the k-points): 75 s on 4 vCPUs (Intel Xeon).", "Our DFT code, r²SCAN+rVV10 single point with independent-particle optics (8 atoms, 60 k-points, 1 k-point for the optics, 28 empty bands): 38 s on 4 vCPUs (Intel Xeon).", "Together these used 52 vCPU-minutes."]}}